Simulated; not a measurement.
{"what": "The passage of one Ne atom from the gas through monolayer h-BN with a four-atom hole (one N and its three neighbours) whose 6 rim atoms are replaced by O.", "series": ["Gases through monolayer h-BN with a four-atom hole (one N and its three neighbours) whose 6 rim atoms are replaced by O (the gas changes)", "Ne through openings in monolayer h-BN (the opening changes)"], "method": "Plane-wave PAW DFT in VASP 6.6.1, with Gaussian smearing of 0.01 eV, and a correction of the energy for the cell's dipole. Structures, and every value that names no other method, are from r²SCAN+rVV10 on Γ alone, at its own lattice constant. Structures, paths and vibrations are on quicker settings (450 eV, coarser grids and softer datasets), and the values under energies are single points at 500 eV. At each minimum and top the next lower total moment was tried too. So was the next higher, if the free guest and the empty sheet have that much, if moments were opposed, or if the gap for turning a spin was under 1.2 eV. Where a low-lying state had two or more unpaired electrons on separate atoms, one start with those opposed was tried as well. The values of HSE06+D3(BJ), rev-vdW-DF2, RPBE+D3(0) are single points at those structures, from r²SCAN+rVV10's lowest spin state and any of another total within 0.4 eV, and not their own minima or saddles. D3 is added by the library dftd3, with no three-body term. The periodic cell is neutral, with one guest, and the sheet free-standing, with no substrate or field. Spin is collinear, with no spin–orbit coupling. Energies are static, with no zero-point or thermal terms, except where they say so.", "search": "The learned potential PET-MAD-S 1.6 proposed the structures. It relaxed the gas from 36 random places and turns within the sheet, each at a fixed height and within 2.7 Å of the defect's middle, and from ten above it. From 1 of the lowest of those in which the gas and the sheet stayed whole, it pulled the gas out to both sides, which gave 1 whole way through. r²SCAN+rVV10 followed the lowest from end to end, by our own optimiser: each image was relaxed across the path, with a spring to its proposed place, and the saddles of any highest humps were then converged with no spring. A saddle's order was tested only in the gas's own vibrations. Minima were relaxed in r²SCAN+rVV10 with every atom free and the cell fixed. No way was tried on which the gas comes out in pieces or changes atoms with the sheet, and reactions weren't searched for, so a lower route or minimum may exist.", "lab_check": "This kind missed four of its five marks against measurements, in r²SCAN+rVV10, one of them only for want of two rates. The barriers out of bilayer silica's cage for Ar, Kr and Xe are 1% under, 11% over and 22% over those that we infer from release temperatures on Ru (Zhong et al., Adv. Funct. Mater. 29, 1806583), so their rise from Ar to Xe is 57% too steep. Ten wells on graphene are 19% deeper in all than values scaled from graphite's, and neon's twice as deep. Three wells' heights are within 4%. Of twelve measured limits on rates through perfect sheets, ten are met, and for two we have no rate. We found no measured barrier for a known vacancy, boundary or hole, so those are unchecked.", "known_errors": "The search can miss a lower path or minimum. Eight random cases were searched again, harder and from another seed: seven gave the same within 2 meV, and one a top 16% higher. In cells 1.8 times as large, three cases on graphene and h-BN had tops and wells within 7%. The other functionals are at the main one's lattice constant, so part of their spread is strain. In graphene and h-BN, RPBE gains about 0.8 eV for each Å by which the sheet's bonds lengthen in all, which can be most of a low barrier, and rev-vdW-DF2 a third of that. On the chalcogenides that turns the relaxations' noise into up to 0.01 eV, or all of helium's well. ", "definitions": "Energies count from the free, relaxed gas and the empty sheet, unless they say otherwise. The path runs from above the sheet to below it. A height is that of the gas's centre of mass over the sheet's middle plane, as that lies about the opening. A well is a minimum in which the gas is whole, and none of its atoms lies within 1.2 times their covalent radii's sum of one of the sheet's. A minimum that fails that test counts as bonded, but for a noble gas's. The energy that is simply called the well's is that of the lowest before the path's first hump, or where the faces are alike, of any deeper one after its last, whose mirror image would come first. One within the opening is any between the first and last humps, and can lie outside the sheet. The contacts are the shortest, and the tightest for the atoms' covalent radii, and needn't be whole shells. An element's widening is the mean move, away from the gas and within the sheet's plane, of its atom that is nearest to the gas and any up to 0.3 Å further.", "empty_sheet": {"cell": "B33O6N29", "lattice_constant_A": 2.498, "faces_are_alike": true, "widest_straight_channel_radius_to_the_nuclei_A": 2.55, "buckling_A": 0.01, "cell_moment_muB": 0, "gap_between_the_cells_levels_at_Γ_eV": {"r²SCAN+rVV10": 5.37, "HSE06+D3(BJ)": 5.85}, "about": "It was relaxed from the lowest form that an earlier search, in our DFT code, had found from starts near the plain cut. One whose atoms have hopped to other sites could be lower.", "largest_move_as_the_opening_relaxed_A": 0.1}, "free_gas": {"moment_muB": 0}, "energies": {"top_over_the_free_gas_eV": {"r²SCAN+rVV10": 0.15, "HSE06+D3(BJ)": 0.283, "rev-vdW-DF2": 0.308, "RPBE+D3(0)": 0.406}, "well_over_the_free_gas_eV": {"r²SCAN+rVV10": -0.085, "HSE06+D3(BJ)": -0.031, "rev-vdW-DF2": -0.041, "RPBE+D3(0)": -0.032}, "top_over_the_well_eV": {"r²SCAN+rVV10": 0.235, "HSE06+D3(BJ)": 0.314, "rev-vdW-DF2": 0.349, "RPBE+D3(0)": 0.438}}, "agreement": {"top_over_the_free_gas": "The 4 functionals span 0.26 eV (171% of r²SCAN+rVV10's value), and agree on the sign.", "well_over_the_free_gas": "The 4 functionals span 0.054 eV (64% of r²SCAN+rVV10's value), and agree on the sign.", "note": "At the top the sheet's bonds are 0.07 Å shorter in all than when it is empty. By a fit across our cases, that alone raises RPBE+D3(0)'s value by about 0.1 eV, as the sheet isn't at its own lattice constant, so the spread here isn't that of the fully relaxed methods."}, "the_gas's_vibrations_per_cm": {"about": "Harmonic, with the sheet held still, and negative where imaginary. Those under about 100 are within the noise.", "at_the_top": [198, 211], "along_the_path": -95}, "what_zero_point_energy_would_add_to_the_top_eV": 0.025, "rates": {"about": "Passages a second through one opening, from the gas at 1 bar, by harmonic transition-state theory with no tunnelling: the prefactor times exp(−top/kT). The prefactor has the ideal gas's free energy, and its vibrations and zero-point energy, free and at the top, with the sheet held still and soft or imaginary modes taken as at least 50 cm⁻¹. It counts one saddle, however many alike there are, and assumes that the opening is empty, so it's rough, by a factor of ten or more. A method whose rate would exceed that at which the gas arrives at the channel is left out.", "at_25_C": {"the_gas's_entropy_J_per_mol_K": 146, "log10_of_arrivals_per_s": 8.8, "log10_of_the_prefactor_per_s": 6.2, "log10_of_the_rate_per_s": {"r²SCAN+rVV10": 3.7, "HSE06+D3(BJ)": 1.4, "rev-vdW-DF2": 1.0, "RPBE+D3(0)": -0.7}, "spread_in_decades": 4.3}, "at_400_C": {"the_gas's_entropy_J_per_mol_K": 163, "log10_of_arrivals_per_s": 8.7, "log10_of_the_prefactor_per_s": 6.4, "log10_of_the_rate_per_s": {"r²SCAN+rVV10": 5.3, "HSE06+D3(BJ)": 4.3, "rev-vdW-DF2": 4.1, "RPBE+D3(0)": 3.4}, "spread_in_decades": 1.9}}, "well_before_the_top": {"height_A": 1.72, "from_the_axis_A": 0.02, "closest_contacts_A": ["Ne to O 3.07", "Ne to O 3.07", "Ne to O 3.08", "Ne to O 3.08", "Ne to O 3.08", "Ne to O 3.08"], "bader_charge_e": -0.01, "largest_move_of_a_sheet_atom_A": 0.01, "cell_moment_muB": 0, "gap_between_the_cells_levels_at_Γ_eV": {"r²SCAN+rVV10": 5.37, "HSE06+D3(BJ)": 5.85}}, "top_of_the_path": {"height_A": 0.0, "from_the_axis_A": 0.0, "closest_contacts_A": ["Ne to O 2.57", "Ne to O 2.57", "Ne to O 2.57", "Ne to O 2.57", "Ne to O 2.57", "Ne to O 2.57"], "bader_charge_e": -0.02, "widening_A": {"O": 0.01}, "largest_move_of_a_sheet_atom_A": 0.01, "cell_moment_muB": 0, "gap_between_the_cells_levels_at_Γ_eV": {"r²SCAN+rVV10": 5.37, "HSE06+D3(BJ)": 5.85}, "energy_of_deforming_the_sheet_alone_eV": 0.0}, "path": {"about": "In r²SCAN+rVV10 on the quicker settings, with the smearing's entropy. Here energies count from the first image, in which the gas is already near the sheet, at about -0.03 eV from the free gas. The images include the saddles that were climbed. The others are only roughly relaxed, on springs, and can lie a few per cent over those. Of two humps that mirror each other only one was climbed.", "images_height_A": [3.0, 2.45, 1.91, 1.36, 0.82, 0.0, -0.82, -1.36, -1.91, -2.45, -3.0], "images_eV": [0.0, -0.02, -0.04, -0.03, 0.06, 0.19, 0.06, -0.03, -0.05, -0.02, 0.0], "saddles": [{"height_A": 0.0, "eV": 0.19}]}, "structures": {"about": "Cartesian positions in Å, from r²SCAN+rVV10, of the guest and then of 24 of the sheet's atoms about its way.", "cell": [[14.99, 0.0, 0.0], [-7.495, 12.982, 0.0], [0.0, 0.0, 14.0]], "empty": ["B -2.44 2.88 0.00", "O -1.20 2.25 0.00", "B 1.27 -3.55 0.00", "N 2.50 -4.32 0.00", "O 1.35 -2.17 0.00", "O 2.55 -0.08 0.00", "B 0.00 2.92 0.00", "O 1.20 2.25 0.00", "N 0.00 4.36 0.00", "B 2.53 -1.46 0.00", "N 3.77 -2.18 0.00", "B 3.71 0.67 0.00", "N 4.99 -0.01 0.00", "B 2.44 2.88 0.00", "N 3.69 2.13 0.00", "N 2.49 4.33 0.00", "N -3.77 -2.18 0.00", "B -3.71 0.67 0.00", "O -2.55 -0.08 0.00", "N -3.69 2.13 0.00", "B -1.27 -3.55 0.00", "N 0.00 -4.26 0.00", "B -2.53 -1.46 0.00", "O -1.35 -2.17 0.00"], "well_before_the_top": ["Ne 0.02 0.00 1.71", "B -2.44 2.88 0.00", "O -1.20 2.25 0.00", "B 1.27 -3.55 -0.01", "N 2.50 -4.32 0.00", "O 1.35 -2.17 -0.01", "O 2.55 -0.09 -0.02", "B 0.00 2.92 0.00", "O 1.20 2.25 -0.01", "N 0.00 4.36 0.00", "B 2.53 -1.46 -0.01", "N 3.77 -2.18 0.00", "B 3.71 0.67 -0.01", "N 4.99 -0.01 0.00", "B 2.44 2.88 -0.01", "N 3.68 2.13 -0.01", "N 2.49 4.33 0.00", "N -3.77 -2.18 0.01", "B -3.71 0.67 0.01", "O -2.55 -0.09 0.01", "N -3.68 2.13 0.00", "B -1.27 -3.55 0.00", "N 0.00 -4.25 0.00", "B -2.53 -1.46 0.01", "O -1.35 -2.17 0.01"], "top_of_the_path": ["Ne 0.00 0.00 0.00", "B -2.44 2.88 0.00", "O -1.21 2.27 0.00", "B 1.28 -3.55 0.00", "N 2.50 -4.32 0.00", "O 1.36 -2.18 0.00", "O 2.56 -0.09 0.00", "B 0.00 2.93 0.00", "O 1.21 2.27 0.00", "N 0.00 4.36 0.00", "B 2.54 -1.46 0.00", "N 3.78 -2.18 0.00", "B 3.72 0.67 0.00", "N 5.00 -0.01 0.00", "B 2.44 2.88 0.00", "N 3.69 2.13 0.00", "N 2.49 4.33 0.00", "N -3.78 -2.18 0.00", "B -3.72 0.67 0.00", "O -2.56 -0.09 0.00", "N -3.69 2.13 0.00", "B -1.28 -3.55 0.00", "N 0.00 -4.26 0.00", "B -2.54 -1.46 0.00", "O -1.36 -2.18 0.00"]}, "run_times": ["r²SCAN+rVV10 relaxations of the perfect sheet's unit in VASP, at eight lattice constants (2 atoms): 412 s on 8 vCPUs (AMD EPYC).", "r²SCAN+rVV10 relaxation in VASP, with any trials of other spin states, 5 runs (68 to 69 atoms): 228 to 579 s each on 16 vCPUs (AMD EPYC, Intel Xeon).", "a search for resting places and paths, by the learned potential PET-MAD-S 1.6 (69 atoms): 145 s on 8 vCPUs (AMD EPYC).", "r²SCAN+rVV10 relaxation of one image across its path, in VASP, 12 runs (69 atoms): 109 to 256 s each on 16 vCPUs (AMD EPYC, Intel Xeon).", "r²SCAN+rVV10 search for a saddle in VASP, with the guest's vibrations and any trials of other spin states there (69 atoms): 550 s on 16 vCPUs (AMD EPYC).", "single points in VASP, with any trials of other spin states, by r²SCAN+rVV10, rev-vdW-DF2, RPBE+D3(0), 3 runs (68 to 69 atoms): 576 to 914 s each on 16 vCPUs (AMD EPYC).", "single points in VASP, with any trials of other spin states, by r²SCAN+rVV10, HSE06+D3(BJ), 3 runs (68 to 69 atoms): 332 to 384 s each on 32 vCPUs (AMD EPYC).", "single points in VASP, with any trials of other spin states, by r²SCAN+rVV10 (68 atoms): 290 s on 16 vCPUs (AMD EPYC).", "single points in VASP, with any trials of other spin states, by r²SCAN+rVV10, rev-vdW-DF2, RPBE+D3(0) (1 atoms): 207 s on 8 vCPUs (AMD EPYC).", "single points in VASP, with any trials of other spin states, by r²SCAN+rVV10, HSE06+D3(BJ) (1 atoms): 106 s on 8 vCPUs (Intel Xeon).", "single points in VASP, with any trials of other spin states, by r²SCAN+rVV10 (1 atoms): 58 s on 8 vCPUs (AMD EPYC)."]}